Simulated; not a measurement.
{"formula": "KLi6BiO6", "space_group": "R-3m", "property": "lattice thermal conductivity", "of": {"temperature_K": 300}, "method": {"name": "the phonons' Boltzmann equation with three-phonon, four-phonon and isotope scattering, and wave-like tunnelling between branches, on forces from r²SCAN", "program": "The DFT code, phono3py 4.13 and FourPhonon 1.3, with our own scripts for the force constants", "known_error": "In our test of r²SCAN near 300 K on 44 crystals that are bonded in three dimensions, it lay typically 13% above single crystals' measured values and 50% above polycrystals', and one in ten was off by a factor of 2."}, "notes": ["The conductivity is a mean over directions, for the perfect lattice as it is at 0 K, whether or not that survives to this temperature.", "The force constants were fitted to the forces in 86 randomly displaced supercells, with Born charges found by perturbation theory with r²SCAN.", "The strongest bonds set the cubic forces' share, which says little of a loosely held atom.", "The carriers' medians are weighted by the heat that each mode carries, and that of the free path needn't be the product of the other two. These medians follow whichever modes still carry the heat, so more scattering can raise them.", "Branches are counted from the lowest at each wavevector.", "The phonons' mesh has 525 wavevectors, and a listed mode's share of the heat is that of all its equivalent wavevectors together. The modes nearest Γ also stand for the longer waves that the mesh misses, so their shares, and those of the lowest frequencies, depend on the mesh.", "Tunnelling between branches is in the conductivity, and is left out of the shares of the heat and of the medians.", "Wavevectors q are in the reciprocal axes of the conventional cell.", "The vibrations are calculated without spin–orbit coupling, which can shift them with such heavy atoms.", "The remaining notes are on the crystal's structure and ground state.", "The gap in r²SCAN is typically 20 to 30% too narrow, by our tests."], "structure": {"cell": {"a": 8.399, "c": 7.287}, "sites": [["K", "3a", 0, 0, 0], ["Li", "18g", 0.3448, 0, 0.5], ["Bi", "3b", 0, 0, 0.5], ["O", "18h", 0.1237, 0.8763, 0.6557]], "relaxed_in": "r²SCAN", "starting_structure": "a measured one from the Crystallography Open Database"}, "values": {"conductivity_W_per_m_K": 7.3, "conductivity_by_axis_W_per_m_K": {"a": 7.3, "b": 7.3, "c": 7.5}, "isotopically_pure_conductivity_W_per_m_K": 7.5, "conductivity_in_100_nm_grains_W_per_m_K": 5.0, "conductivity_by_axis_within_one_100_nm_grain_W_per_m_K": {"a": 4.7, "b": 4.7, "c": 5.4}, "frequency_below_which_heat_is_carried_in_100_nm_grains_cm-1": {"50%": 82, "90%": 356}, "percent_of_heat_by_the_lowest_three_branches_in_100_nm_grains": 62, "lattice_thermal_diffusivity_mm2_per_s": 2.5, "isochoric_heat_capacity_MJ_per_m3_K": 2.91, "heat_carriers": {"median_free_path_nm": 46, "median_speed_km_per_s": 3.1, "median_lifetime_ps": 16, "percent_of_heat_capacity_that_carries_half_the_heat": 0.87}, "frequency_below_which_heat_is_carried_cm-1": {"50%": 61, "90%": 295}, "percent_of_heat_by_frequency_cm-1": {"0 to 50": 21, "50 to 100": 53, "100 to 150": 4, "150 to 200": 2, "200 to 250": 5, "250 to 300": 6, "300 to 350": 3, "350 to 400": 1, "400 to 450": 2, "over 450": 4}, "percent_of_heat_by_branch": {"1": 30, "2": 24, "3": 21, "4": 1, "5": 1, "6": 1, "7 to 42": 22}, "modes_that_carry_the_most_heat": [{"branch": 3, "at": "q = (1/5, 0, 0)", "equivalent_wavevectors": 6, "frequency_cm-1": 54, "speed_km_per_s": 5.7, "lifetime_ps": 37, "percent_of_heat": 10.8}, {"branch": 1, "at": "q = (1/5, 0, 0)", "equivalent_wavevectors": 6, "frequency_cm-1": 29, "speed_km_per_s": 3.3, "lifetime_ps": 56, "percent_of_heat": 5.6}, {"branch": 1, "at": "q = (0, 1/5, 1/7)", "equivalent_wavevectors": 6, "frequency_cm-1": 42, "speed_km_per_s": 3.5, "lifetime_ps": 37, "percent_of_heat": 3.5}, {"branch": 3, "at": "q = (0, 1/5, 1/7)", "equivalent_wavevectors": 6, "frequency_cm-1": 60, "speed_km_per_s": 4.8, "lifetime_ps": 20, "percent_of_heat": 3.3}, {"branch": 2, "at": "q = (0, 1/5, 1/7)", "equivalent_wavevectors": 6, "frequency_cm-1": 43, "speed_km_per_s": 3.6, "lifetime_ps": 25, "percent_of_heat": 2.5}, {"branch": 2, "at": "q = (1/5, 0, 0)", "equivalent_wavevectors": 6, "frequency_cm-1": 30, "speed_km_per_s": 3.4, "lifetime_ps": 22, "percent_of_heat": 2.3}, {"branch": 2, "at": "q = (1/5, 1/5, 1/7)", "equivalent_wavevectors": 12, "frequency_cm-1": 60, "speed_km_per_s": 3.1, "lifetime_ps": 20, "percent_of_heat": 2.3}, {"branch": 1, "at": "q = (1/5, 1/5, 1/7)", "equivalent_wavevectors": 12, "frequency_cm-1": 51, "speed_km_per_s": 3.2, "lifetime_ps": 19, "percent_of_heat": 2.2}], "heat_capacity_weighted_anharmonic_linewidth_percent_of_frequency": 1.8, "cubic_forces_at_classical_thermal_displacements_percent_of_harmonic": 20, "four_phonon_percent_of_heat_carrying_phonons_scattering": 13, "tunnelling_percent_of_conductivity": 7}, "ground_state": {"method": "r²SCAN", "program": "dft", "energy_above_hull_meV_per_atom": 0, "magnetic_order": "none"}, "notes_on_the_results": {"notes": ["The conductivity would be 20% higher without four-phonon scattering, and 1% higher in the relaxation-time approximation.", "Our own correction for the longest sound waves, which phono3py's mesh samples poorly, gives 14% of the conductivity.", "The grains' walls are taken to scatter every phonon. The conductivity in grains includes 0.50 W/(m K) of tunnelling, which was calculated again with the walls' scattering added to the modes' widths. The values by axis within one grain include tunnelling.", "Tunnelling isn't calculated again for the mean values without four-phonon scattering and with one isotope of each element, but is held at 0.51 W/(m K).", "By the fitted force constants, the lowest optical mode at Γ is 91 cm⁻¹, moving the atoms mostly along c, with 87% of its kinetic energy on K; and the lowest mode of the waves that double the cell, at q = (1/2, 0, 1/2), is 64 cm⁻¹, moving the atoms mostly perpendicular to c, with 69% of its kinetic energy on Bi and 25% on O. A mode can be low because its atoms are heavy, so these shares needn't show which atom is held most loosely.", "A separate calculation of its harmonic spectrum, by frozen waves, found no imaginary mode at its own wavevectors."]}, "run_times": {"this_property": ["Drawing of randomly displaced supercells: 2 s on 4 vCPUs (AMD EPYC).", "r²SCAN single point, 40 runs: from 5 s (70 atoms, 6 k-points) to 12 s (70 atoms, 2×2×2 k-mesh) on 16 vCPUs (AMD EPYC), summing to 5.4 min.", "r²SCAN single point, 50 runs: from 10 s (42 atoms, 2×2×2 k-mesh) to 20 s (56 atoms, 2×2×2 k-mesh) on 4 vCPUs (AMD EPYC), summing to 13 min.", "r²SCAN DFPT permittivity and Born charges with their ground state (14 atoms, 100 k-points, further k-points of its own for the field's response): 11 s on 16 vCPUs (AMD EPYC).", "phono3py and FourPhonon, phonon Boltzmann transport with three-phonon scattering and randomly sampled four-phonon processes, after a fit of force constants to given forces (14 atoms, 525 three-phonon q-points): 4.9 min on 16 vCPUs (AMD EPYC).", "Together these used 3.6 vCPU-hours."]}}